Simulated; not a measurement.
{"formula": "Ca8MgPd2", "space_group": "C2/m", "property": "optical response and colour of a metal", "method": {"name": "r²SCAN", "program": "dft", "known_error": "In our tests on 21 metals, its reflectance near 633 nm missed the measured one by 4 percentage points in the median, but by 19 to 28 in copper, TiN and AuAl₂, and in an earlier test by 38 in VN."}, "notes": ["The spectrum is that of independent particles, without local fields or spin–orbit coupling. The free electrons' damping isn't calculated, but taken as 0.1 eV. The transitions between bands are smeared by 0.1 eV, and their lifetimes, which would smooth peaks and dips, are left out.", "A reflectance is a flat surface's at normal incidence, and the colour is that of its mirror reflection in daylight. They and ε are means over polarisations. The film is free-standing and has that mean ε, and the sunlight is AM1.5G. The sphere is far smaller than the wavelength, and a value for a range is a mean over photon energy.", "The lowest plasmon is taken as the first energy at which ε₁ rises through zero with an ε₂ under 2, or under 5 if that zero is sharp. The strongest peak of energy loss can lie far higher. Over 8 eV ε₁ often grazes zero, so the plasmon can be many eV wide, and another zero could have counted. Its energy hasn't been tested against measurement."], "structure": {"cell": {"a": 9.227, "b": 13.686, "c": 5.859, "beta": 102.86}, "sites": [["Ca", "4g", 0, 0.2503, 0], ["Ca", "4i", 0.3851, 0, 0.2068], ["Ca", "8j", 0.1961, 0.1335, 0.582], ["Mg", "2a", 0, 0, 0], ["Pd", "4h", 0, 0.3158, 0.5]], "relaxed_in": "r²SCAN", "starting_structure": "a calculated one from the Alexandria database"}, "values": {"unscreened_plasma_energy_of_free_electrons_eV": 2.84, "least_unscreened_plasma_energy_over_polarisations_eV": 2.64, "polarisation_of_plasmon_and_onset": "in the direction in which the crystal conducts best", "lowest_plasmon_eV": 8.97, "interband_onset_eV": null, "reflectance_percent": {"450 nm": 54, "550 nm": 69, "633 nm": 73, "650 nm": 74}, "permittivity_at_633_nm": {"ε1": -9.4, "ε2": 6.1}, "interband_ε2": {"0.5 eV": 86, "0.75 eV": 51, "1 eV": 31, "1.25 eV": 18, "1.5 eV": 12, "2 eV": 5.6, "3 eV": 3.1, "5 eV": 3.0}, "plasmonic_quality_−ε1/ε2_at_633_nm": 1.5, "colour_CIELAB": {"L*": 86, "a*": -2, "b*": 13, "C*": 13}, "sunlight_absorbed_by_an_opaque_piece_percent": 30, "daylight_through_a_10_nm_film_percent": 56, "width_of_hyperbolic_range_eV": 0.0, "absorption_of_a_small_sphere_in_water_um2_per_um3": {"400 to 700 nm": 57, "700 to 1350 nm": 5.4}, "mean_interband_ε2_from_800_to_2500_nm": 36}, "ground_state": {"method": "r²SCAN", "program": "dft", "energy_above_hull_meV_per_atom": 50, "magnetic_order": "none"}, "notes_on_the_results": {"notes": ["The free electrons' plasma energy is 2.84 eV (3.0 at 19° from a, 2.8 along b and 2.6 at 32° from c). The plasmon is given for light polarised in the direction in which the crystal conducts best. With the transitions between bands, the lowest plasmon lies at 8.97 eV, where that polarisation's ε₁ rises through zero and ε₂, with the free electrons' part, is 0.40.", "Up to 8 eV, the mean ε₂ of the transitions between bands has a local peak of 3.6 at 3.7 eV. For light polarised in the direction in which the crystal conducts best, the ε₂ of the transitions between bands is already over 1 at 0.3 eV, the lowest energy that is looked at, so no onset is given. A clear window, in which it stays under 1 just above the plasmon, is looked for only where the plasmon lies under 5 eV.", "At 633 nm, depending on the polarisation, the reflectance runs from 72 to 75%, a contrast of 3 points.", "Between 0.5 and 5 eV, a small sphere of it in water absorbs with its most prominent peak at 2.76 eV, where its cross-section for each volume is 99 μm² per μm³ and ε is −3.2 + 2.8i for the polarisation that absorbs most. The sphere's plasmon needs ε₁ near −3.5 and a small ε₂.", "From 4.49 eV to 5.21 eV, ε₁ is negative for one polarisation and positive for another. But to count as hyperbolic it has to be larger in size than ε₂ in both, and no such range is 0.05 eV wide. Within that stretch it comes nearest at 4.98 eV, where ε is −0.53 + 2.9i along b and 0.55 + 3.1i at 49° from c."]}, "run_times": {"this_property": ["r²SCAN single point with independent-particle optics (11 atoms, 200 k-points, 100-point k-mesh for the optics, 213 bands, k·p interpolation between the k-points): 63 s on 16 vCPUs (AMD EPYC)."]}}